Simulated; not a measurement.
{"formula": "RbTl2GaF6", "space_group": "P2_1/c", "property": "electric field gradients and quadrupole couplings", "method": {"name": "r²SCAN", "program": "dft", "known_error": "In our tests on 74 crystals, 83 quadrupole couplings of various elements lay typically 10% from the measured ones, and within 25% four times in five, though small ones can be far off."}, "notes": ["The gradients are for atoms at rest. Vzz is the tensor's principal value of largest size. A coupling is the size of eQVzz/h, for the isotope's tabulated quadrupole moment Q (Stone, IAEA, INDC(NDS)-0833, 2021). A site's number counts its element's sites in the structure's order.", "Spin–orbit coupling is left out, which can move the gradients at and beside Tl. In our tests it moved some heavy elements' by next to nothing, and Bi's in Bi₂Se₃ by over half.", "We haven't compared a gradient at Tl with measurement, so the known error doesn't cover it.", "The remaining notes are on the crystal's structure and ground state.", "Without spin–orbit coupling, the gap in r²SCAN of a halide of Tl or Pb is typically about 10% too narrow.", "With spin–orbit coupling a gap in r²SCAN is usually too narrow, so it needn't be nearer the real one than the gap without."], "caution": "Some of these results are doubtful; see the notes after them.", "values": {"sites": {"Rb": {"Vzz_1e21_V_per_m2": -5.54, "asymmetry": 0.32, "isotope": "87Rb", "quadrupole_coupling_size_MHz": 17.9, "highest_NQR_line_MHz": 9.09}, "Tl": {"Vzz_1e21_V_per_m2": -4.61, "asymmetry": 0.75}, "Ga": {"Vzz_1e21_V_per_m2": 1.17, "asymmetry": 0.83, "Vzz_axis": "at 77° to its shortest bond (to F)", "isotope": "69Ga", "quadrupole_coupling_size_MHz": 4.84, "highest_NQR_line_MHz": 2.68}, "F1": {"Vzz_1e21_V_per_m2": 7.66, "asymmetry": 0.13}, "F2": {"Vzz_1e21_V_per_m2": 7.08, "asymmetry": 0.19}, "F3": {"Vzz_1e21_V_per_m2": 7.88, "asymmetry": 0.28}}}, "structure": {"cell": {"a": 5.902, "b": 6.819, "c": 10.7, "beta": 122.06}, "sites": [["Rb", "2a", 0, 0, 0], ["Tl", "4e", 0.2455, 0.0367, 0.7333], ["Ga", "2d", 0.5, 0, 0.5], ["F", "4e", 0.2573, 0.0656, 0.2985], ["F", "4e", 0.2273, 0.6509, 0.0004], ["F", "4e", 0.3831, 0.2202, 0.5593]], "relaxed_in": "r²SCAN", "starting_structure": "a calculated one from the Alexandria database"}, "ground_state": {"method": "r²SCAN", "program": "dft", "energy_above_hull_meV_per_atom": 8, "magnetic_order": "none"}, "notes_on_the_results": {"notes": ["By Löwdin's projections, Ga's p orbital along the axis of Vzz holds 0.38 electrons, and the two across it 0.39 each on average. These counts move charge from anions to cations, so they compare only between sites with like neighbours, and to about 0.03 electron. In our tests an imbalance of under 0.2 electron followed the gradient poorly.", "Where the asymmetry is near 1, Vzz's sign and axis say little."]}, "run_times": {"this_property": ["r²SCAN single point with electric field gradients (20 atoms, 120 k-points): 12 s on 16 vCPUs (Intel Xeon).", "r²SCAN single point (20 atoms, 120 k-points): 14 s on 16 vCPUs (Intel Xeon).", "Together these used 6.9 vCPU-minutes."]}}